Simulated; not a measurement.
{"formula": "NbAuZnGa", "space_group": "Pmmm", "property": "electric field gradients and quadrupole couplings", "method": {"name": "r²SCAN", "program": "dft", "known_error": "These runs use's own PAW data, which differ from the ground state's."}, "notes": ["The gradients are for atoms at rest. Vzz is the tensor's principal value of largest size. A coupling is the size of eQVzz/h, for the isotope's tabulated quadrupole moment Q (Stone, IAEA, INDC(NDS)-0833, 2021).", "Spin–orbit coupling is left out, which can move the gradients at and beside Au. In our tests it moved some heavy elements' by next to nothing, and Bi's in Bi₂Se₃ by over half."], "caution": "Some of these results are doubtful; see the notes after them.", "structure": {"cell": {"a": 3.788, "b": 3.991, "c": 4.239}, "sites": [["Nb", "1a", 0, 0, 0], ["Au", "1g", 0, 0.5, 0.5], ["Zn", "1d", 0.5, 0, 0.5], ["Ga", "1f", 0.5, 0.5, 0]], "relaxed_in": "r²SCAN", "starting_structure": "a calculated one from the Alexandria database"}, "values": {"sites": {"Nb": {"Vzz_1e21_V_per_m2": 1.0, "asymmetry": 0.72, "isotope": "93Nb", "quadrupole_coupling_size_MHz": 7.72, "highest_NQR_line_MHz": 1.23}, "Au": {"Vzz_1e21_V_per_m2": 28.2, "asymmetry": 0.17, "Vzz_axis": "along a", "isotope": "197Au", "quadrupole_coupling_size_MHz": 372, "highest_NQR_line_MHz": 187}, "Zn": {"Vzz_1e21_V_per_m2": 4.38, "asymmetry": 0.44, "isotope": "67Zn", "quadrupole_coupling_size_MHz": 12.9, "highest_NQR_line_MHz": 3.74}, "Ga": {"Vzz_1e21_V_per_m2": 11.0, "asymmetry": 0.14, "isotope": "69Ga", "quadrupole_coupling_size_MHz": 45.6, "highest_NQR_line_MHz": 22.9}}}, "ground_state": {"method": "r²SCAN", "program": "dft", "energy_above_hull_meV_per_atom": 59, "magnetic_order": "none"}, "notes_on_the_results": {"notes": ["By Löwdin's projections in the DFT code, Au's d orbitals hold 9.61 electrons, and dxy + dx²−y² − (dxz + dyz)/2 − dz² is −0.06, with z along the axis of Vzz. These counts move charge from anions to cations, so they compare only between sites with like neighbours, and to about 0.03 electron. A positive imbalance makes Vzz more positive, but uneven p orbitals, which aren't counted, often outweigh it.", "The gradient at Au is less sure than the known error says. Those of linear gold(I) were 11 to 38% too small, and those of square-planar gold(III) up to 1.9 mm/s off, most of all where the measured one is near zero.", "At Nb, Zn and Ga, a coarser mesh of k-points may change the gradient by up to a quarter, or by 0.04 × 10²¹ V/m² where it is small."]}, "run_times": {"this_property": ["r²SCAN single point with electric field gradients (4 atoms, 15,120 k-points): 2.0 min on 4 vCPUs (Intel Xeon).", "r²SCAN single point with electric field gradients on a coarser k-mesh as a check (4 atoms, 6,240 k-points): 44 s on 4 vCPUs (Intel Xeon).", "r²SCAN single point (4 atoms, 3,168 k-points): 41 s on 4 vCPUs (Intel Xeon).", "Together these used 14 vCPU-minutes."]}}